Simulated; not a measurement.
{"formula": "Th2O(PO4)2", "space_group": "Cmce", "property": "point defect", "of": {"defect": "S on O's site", "site": ["O", "8f", 0, 0.0519, 0.6236]}, "method": {"name": "HSE06 supercell at one k-point, with the atoms held where r²SCAN left them after a search in PBEsol, and corrected for its size", "program": "VASP 6.6.1, with our DFT code for the band gap and the permittivities, and pydefect 0.10.1 for the correction"}, "notes": ["An electron that might trap itself beside it wasn't sought.", "The remaining notes are on the crystal's structure and ground state.", "The gap in r²SCAN is typically 20 to 30% too narrow, by our tests."], "caution": "Some of these results are doubtful; see the notes after them.", "structure": {"cell": {"a": 7.219, "b": 9.266, "c": 12.915}, "sites": [["Th", "8f", 0, 0.2072, 0.0725], ["P", "8f", 0, 0.1104, 0.3595], ["O", "4a", 0, 0, 0], ["O", "8f", 0, 0.0519, 0.6236], ["O", "8f", 0, 0.1462, 0.2448], ["O", "16g", 0.167, 0.1822, 0.416]], "relaxed_in": "r²SCAN", "starting_structure": "a calculated one from the Materials Project"}, "values": {"stable_charges": null, "transition_levels": null}, "ground_state": {"method": "r²SCAN", "program": "our DFT code", "energy_above_hull_meV_per_atom": 9, "magnetic_order": "none"}, "notes_on_the_results": {"notes": ["Charges from +4 to −4 were calculated, in a supercell of 104 atoms whose images lie 11.7 Å apart. There, at one mean-value k-point, away from Γ, VASP relaxed 33 defect structures with PBEsol, and then, with r²SCAN, the best at each charge that the defect held. A relaxation stops, often at its first step in the second functional, once it is predicted to gain under 4 meV more in the first or 8 meV in the second, and that gain is counted. One that runs out of steps may have up to 50 meV left. The size correction (after Kumagai and Oba) uses a static permittivity of 8.7 to 9.6 by axis. Of three sites it is on the one that is lowest at a charge of 0, by 0.23 and 0.44 eV in PBEsol. Its other charges were started only there, and on another site its levels may differ. Of the four sites that O has, only three were calculated.", "VASP then ran HSE06 on nine of the defect's structures and on the perfect cell, with the atoms held. Those are the states that were stable in r²SCAN or might become so, and the hybrid hasn't tested any other charge. The valence-band top is the perfect cell's highest level, moved by r²SCAN's step from its k-point to the true top, and the gap of 7.0 eV is HSE06's by our DFT code. These values leave out spin–orbit coupling, which narrows the ground state's gap by 0.10 eV.", "Its levels in HSE06 aren't settled, since not every run finished soundly.", "Counting from the valence-band top, the study from r²SCAN's energies, in the same gap, has (+3/+2) at 0.68 eV; (+2/0) at 1.94 eV; (0/−2) at 5.22 eV; (−2/−4) at 6.18 eV. Not all of that study's levels are settled.", "These further numbers aren't settled. By HSE06's own states, at +3, +2, +1, 0, −1, −2, −3 and −4, (+3/+2) lies 0.63 eV above the valence-band top, (+2/0) lies 1.99 eV above the valence-band top, (0/−2) lies 1.58 eV below the conduction-band bottom and (−2/−4) lies 0.64 eV below the conduction-band bottom."], "on_the_method": {"known_error": "This sort of defect wasn't checked systematically, but donors' levels deeper than 0.1 eV were 0.3 eV from measured ones on average, and anion vacancies' 0.5 eV."}}, "run_times": {"this_property": ["Our DFT code, r²SCAN single point (26 atoms, 24 k-points): 16 s on 4 vCPUs (Intel Xeon).", "Our DFT code, HSE06 single point (26 atoms, 16 k-points): 49 s on 16 vCPUs (AMD EPYC).", "Our DFT code, r²SCAN single point with band energies (26 atoms, 75 k-points, bands at 4 k-points): 6 s on 16 vCPUs (AMD EPYC).", "Our DFT code, r²SCAN DFPT Γ-point phonons, permittivity and Born charges with their ground state (26 atoms, 24 k-points, further k-points of its own for the field's response): 84 s on 16 vCPUs (Intel Xeon).", "pydefect, finite-size charge corrections, 43 runs: 2 to 4 s each on 4 vCPUs, summing to 92 s.", "Its runs, timed or not, include those on the perfect crystal, and the semilocal search for the defect's structures."]}}